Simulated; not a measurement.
{"material": "amorphous Ca₀.₈Al₀.₂O₁.₁ on GaN", "family": "amorphous insulators on GaN and silicon carbide", "design": {"channel": "GaN", "host": "Ca", "guest": "Al", "share": 0.2, "nitrogen": 0}, "what": "one cell of amorphous Ca₀.₈Al₀.₂O₁.₁", "formula": "Al10Ca40O55", "method": "Quenched from the melt with the learned potential PET-MAD, which also gave the vibrations, and relaxed with its cell in r²SCAN (our DFT code). The gap with vibrations is from one snapshot, so its difference from the gap at rest is noisy. A gap is at Γ. It passes over one filled level for every 20 anions, and up to as many empty ones that are spread over fewer than ten atoms. Our DFT code is version 0.2.0, and VASP is version 6.6.1, in our patched build r10. PET-MAD gives forces in two ways, as the gradient of its energy and by a quicker direct prediction, which needn't agree with it. This cell was quenched with the gradient, and the glasses in the method's own check against measurements with the direct forces. The optical permittivity is from r²SCAN in VASP.", "check_against_measurements": {"summary": "Barriers for holes were compared with 18 photoemission values from three groups, mostly of simple oxides on GaN. A change of insulator within one group's values was 0.63 eV off, against 1.03 eV for predicting no change, but among the metal oxides alone it was hardly better than predicting no change. Barriers for electrons failed the same check (1.6 eV off, no better than no change), and oxynitrides, the interface's own dipole and the other properties are unchecked.", "properties": {"barrier for holes": {"bar": "missed, with an error in a change of 0.63 eV, where 0.5 was allowed and predicting no change gives 1.03", "least_change_taken_as_resolved": "0.65 eV"}}, "failed": {"barrier for electrons": "an error in a change of 1.63 eV, against a bar of 0.50 and 1.60 for predicting no change"}}, "known_limit": "Against 12 measured cases on GaN and SiC, ten of this method's conduction edges were within about 0.8 eV, as often high as low. MgO's was about 3 eV too low, and that of an oxide of Al and Ti 1.5 eV too high. So a change in the barrier for electrons between insulators was no better than predicting none.", "caveats": ["By our own rule, a cell is partly crystallised if its cations' strongest Bragg peak is over half a perfect crystal's. Glassy ones have 0.15 to 0.4 of it, and some lie between.", "The hybrid's gaps of these glasses can miss those of real films by about 2 eV either way. Silica's is 9.9 eV against a measured 8.9 (Afanas'ev and Stesmans, 2000), and MgO's barriers on GaN are 2.3 eV for holes and 0.1 for electrons, against a measured 1.2 and 2.8 (Supardan and colleagues, 2019)."], "quench_ps": 13.8, "partly_crystallised": false, "density_g_cm3": 2.949, "optical_permittivity_zz": 3.135, "gap_ev": {"r2scan": 3.692, "hse06": 4.644, "dielectric_dependent_pbe0": 5.97, "dielectric_dependent_pbe0_with_vibrations": 5.594}, "cations": {"Al": {"anions_around": 4.0, "median_bond_angstrom": 1.765}, "Ca": {"anions_around": 5.475, "median_bond_angstrom": 2.352}}, "largest_force_left_ev_angstrom": 0.035, "structure_from_learned_potential": {"lattice_angstrom": [[11.581, 0.0, 0.0], [0.0, 11.581, 0.0], [0.0, 0.0, 11.581]], "sites_fractional": [["O", 0.8716, 0.3479, 0.8217], ["Al", 0.5292, 0.2907, 0.3995], ["Ca", 0.1506, 0.5982, 0.7477], ["Ca", 0.32, 0.1267, 0.8389], ["Al", 0.1792, 0.7959, 0.8868], ["Ca", 0.5818, 0.9217, 0.2507], ["O", 0.9213, 0.1738, 0.0086], ["O", 0.5423, 0.477, 0.8087], ["O", 0.4204, 0.0348, 0.2019], ["O", 0.4512, 0.0169, 0.9249], ["O", 0.6434, 0.2633, 0.3044], ["O", 0.4176, 0.8061, 0.4833], ["Ca", 0.2348, 0.7972, 0.4077], ["Ca", 0.4243, 0.8284, 0.9086], ["O", 0.284, 0.6128, 0.3591], ["Ca", 0.2242, 0.3599, 0.7239], ["Al", 0.927, 0.7507, 0.9674], ["Ca", 0.0446, 0.0558, 0.9005], ["Al", 0.3591, 0.1583, 0.2639], ["Ca", 0.4851, 0.4561, 0.6183], ["O", 0.5295, 0.8128, 0.7472], ["O", 0.9667, 0.5484, 0.4002], ["O", 0.1875, 0.3493, 0.4475], ["O", 0.6485, 0.9687, 0.4379], ["O", 0.2082, 0.1452, 0.2566], ["Al", 0.5476, 0.3396, 0.8727], ["Ca", 0.7979, 0.4767, 0.9644], ["O", 0.8274, 0.5472, 0.6834], ["O", 0.2102, 0.8336, 0.2104], ["Ca", 0.7484, 0.1773, 0.4552], ["O", 0.4861, 0.4354, 0.3794], ["O", 0.9218, 0.0775, 0.455], ["Ca", 0.5566, 0.4211, 0.175], ["Ca", 0.6497, 0.665, 0.8125], ["O", 0.1969, 0.4581, 0.8912], ["Ca", 0.4787, 0.6416, 0.3957], ["O", 0.2462, 0.7819, 0.7512], ["Ca", 0.2612, 0.19, 0.5289], ["Ca", 0.9212, 0.7187, 0.6811], ["O", 0.5892, 0.2728, 0.54], ["O", 0.1933, 0.9404, 0.92], ["Ca", 0.1677, 0.9401, 0.6624], ["O", 0.2274, 0.9915, 0.4868], ["Ca", 0.7638, 0.1988, 0.8941], ["Ca", 0.0857, 0.0281, 0.3636], ["O", 0.5938, 0.2241, 0.7826], ["O", 0.7303, 0.5049, 0.1588], ["O", 0.9828, 0.455, 0.0465], ["O", 0.383, 0.2855, 0.6571], ["Ca", 0.0442, 0.1936, 0.1541], ["Ca", 0.9959, 0.3452, 0.4352], ["O", 0.1466, 0.1499, 0.7133], ["O", 0.7909, 0.0629, 0.7637], ["O", 0.4644, 0.0654, 0.6537], ["Ca", 0.8386, 0.9871, 0.0913], ["Ca", 0.1313, 0.5781, 0.035], ["Ca", 0.3492, 0.6953, 0.1638], ["Ca", 0.5894, 0.9991, 0.7853], ["Ca", 0.2441, 0.9995, 0.1057], ["Ca", 0.3049, 0.4252, 0.303], ["O", 0.1717, 0.1811, 0.991], ["O", 0.0157, 0.8094, 0.3447], ["Ca", 0.8287, 0.9036, 0.3819], ["O", 0.0453, 0.7149, 0.8714], ["O", 0.6409, 0.3363, 0.9963], ["O", 0.0001, 0.7322, 0.1015], ["O", 0.7659, 0.8197, 0.7305], ["Ca", 0.2812, 0.3314, 0.0416], ["O", 0.4153, 0.1855, 0.403], ["O", 0.5867, 0.6198, 0.5629], ["Al", 0.901, 0.4132, 0.6878], ["Ca", 0.0342, 0.329, 0.9174], ["Ca", 0.3974, 0.7181, 0.6478], ["Ca", 0.7674, 0.2599, 0.1559], ["O", 0.9258, 0.3039, 0.2639], ["O", 0.0813, 0.7052, 0.5528], ["O", 0.8365, 0.7336, 0.4928], ["Ca", 0.9458, 0.1286, 0.6418], ["O", 0.4059, 0.2794, 0.185], ["O", 0.8973, 0.8976, 0.9299], ["O", 0.8631, 0.3157, 0.5726], ["O", 0.3203, 0.507, 0.1167], ["O", 0.3078, 0.5381, 0.6519], ["Ca", 0.7592, 0.5463, 0.5089], ["Al", 0.9764, 0.6955, 0.4406], ["Al", 0.0581, 0.8331, 0.1982], ["Ca", 0.446, 0.9928, 0.4791], ["O", 0.7575, 0.8591, 0.2066], ["O", 0.9862, 0.9393, 0.7145], ["O", 0.5224, 0.7344, 0.2358], ["O", 0.6908, 0.0992, 0.0729], ["O", 0.4115, 0.2915, 0.9191], ["O", 0.0264, 0.9825, 0.1737], ["Ca", 0.3917, 0.5479, 0.9264], ["Al", 0.5122, 0.2079, 0.6548], ["O", 0.8026, 0.6688, 0.9512], ["O", 0.052, 0.4438, 0.6701], ["Al", 0.8525, 0.9284, 0.785], ["Ca", 0.911, 0.4982, 0.2168], ["Ca", 0.6736, 0.6958, 0.116], ["Ca", 0.1736, 0.5334, 0.5028], ["Ca", 0.6454, 0.8106, 0.5726], ["Ca", 0.5125, 0.1464, 0.0554], ["O", 0.2689, 0.7111, 0.9748], ["O", 0.5283, 0.6786, 0.9755]]}, "structure_after_r2scan": {"lattice_angstrom": [[11.397, -0.367, -0.22], [-0.367, 11.18, 0.097], [-0.22, 0.097, 12.185]], "sites_fractional": [["O", 0.8621, 0.3656, 0.8302], ["Al", 0.5373, 0.3152, 0.4095], ["Ca", 0.1435, 0.5934, 0.7599], ["Ca", 0.3116, 0.1156, 0.8484], ["Al", 0.1829, 0.8062, 0.8875], ["Ca", 0.603, 0.9287, 0.2391], ["O", 0.925, 0.162, 0.9897], ["O", 0.5458, 0.4882, 0.8211], ["O", 0.414, 0.0298, 0.2149], ["O", 0.4774, 0.0287, 0.901], ["O", 0.667, 0.2659, 0.3617], ["O", 0.4008, 0.8098, 0.4785], ["Ca", 0.2167, 0.7822, 0.3977], ["Ca", 0.433, 0.8369, 0.8992], ["O", 0.262, 0.5853, 0.3901], ["Ca", 0.2436, 0.3482, 0.7585], ["Al", 0.9279, 0.7478, 0.9662], ["Ca", 0.047, 0.0559, 0.8897], ["Al", 0.3807, 0.1753, 0.2506], ["Ca", 0.4776, 0.4739, 0.6425], ["O", 0.5212, 0.8122, 0.7434], ["O", 0.9437, 0.5229, 0.4131], ["O", 0.1493, 0.3121, 0.4416], ["O", 0.6558, 0.9533, 0.4215], ["O", 0.2281, 0.1961, 0.2151], ["Al", 0.5496, 0.3391, 0.8699], ["Ca", 0.7996, 0.4625, 0.9823], ["O", 0.8427, 0.5381, 0.6617], ["O", 0.2049, 0.8105, 0.2051], ["Ca", 0.7226, 0.1381, 0.4938], ["O", 0.4839, 0.4478, 0.3576], ["O", 0.9263, 0.086, 0.4567], ["Ca", 0.5306, 0.4773, 0.1833], ["Ca", 0.6471, 0.6745, 0.8274], ["O", 0.2033, 0.4728, 0.9018], ["Ca", 0.4638, 0.6439, 0.3982], ["O", 0.2407, 0.8015, 0.7552], ["Ca", 0.2619, 0.1882, 0.5385], ["Ca", 0.9153, 0.7219, 0.6682], ["O", 0.5827, 0.3386, 0.5498], ["O", 0.2001, 0.9497, 0.9397], ["Ca", 0.1507, 0.9252, 0.6326], ["O", 0.2187, 0.0002, 0.4669], ["Ca", 0.768, 0.2007, 0.8827], ["Ca", 0.0923, 0.093, 0.3525], ["O", 0.5968, 0.2355, 0.774], ["O", 0.7327, 0.4937, 0.1597], ["O", 0.0015, 0.4366, 0.0632], ["O", 0.386, 0.2753, 0.662], ["Ca", 0.0341, 0.2389, 0.1264], ["Ca", 0.947, 0.3107, 0.4279], ["O", 0.1623, 0.1272, 0.7039], ["O", 0.7969, 0.061, 0.7591], ["O", 0.541, 0.0865, 0.5931], ["Ca", 0.8477, 0.9967, 0.092], ["Ca", 0.1404, 0.5856, 0.0427], ["Ca", 0.3681, 0.7143, 0.1425], ["Ca", 0.5943, 0.0061, 0.7568], ["Ca", 0.2268, 0.9977, 0.1236], ["Ca", 0.2831, 0.4112, 0.3146], ["O", 0.1705, 0.2029, 0.9565], ["O", 0.008, 0.7725, 0.3368], ["Ca", 0.8433, 0.9001, 0.3742], ["O", 0.0466, 0.7148, 0.881], ["O", 0.6472, 0.3137, 0.9837], ["O", 0.99, 0.7251, 0.1001], ["O", 0.7605, 0.8102, 0.7278], ["Ca", 0.294, 0.326, 0.0501], ["O", 0.412, 0.2076, 0.3922], ["O", 0.574, 0.6211, 0.5562], ["Al", 0.8989, 0.4007, 0.6935], ["Ca", 0.0381, 0.3453, 0.9045], ["Ca", 0.3773, 0.7304, 0.6419], ["Ca", 0.7285, 0.2699, 0.1926], ["O", 0.9185, 0.2953, 0.2503], ["O", 0.0768, 0.7004, 0.5514], ["O", 0.8313, 0.7311, 0.4918], ["Ca", 0.9616, 0.1254, 0.6386], ["O", 0.4562, 0.2806, 0.1666], ["O", 0.8929, 0.8971, 0.9288], ["O", 0.8581, 0.2903, 0.5933], ["O", 0.3275, 0.5126, 0.1256], ["O", 0.2966, 0.5359, 0.6689], ["Ca", 0.7347, 0.5168, 0.513], ["Al", 0.963, 0.6758, 0.4454], ["Al", 0.0491, 0.8207, 0.2044], ["Ca", 0.4454, 0.9976, 0.4436], ["O", 0.7752, 0.8549, 0.2045], ["O", 0.9841, 0.9284, 0.7183], ["O", 0.5346, 0.7072, 0.2353], ["O", 0.6833, 0.0832, 0.1286], ["O", 0.4051, 0.3002, 0.9094], ["O", 0.0348, 0.9802, 0.1926], ["Ca", 0.3932, 0.5513, 0.9287], ["Al", 0.5276, 0.2293, 0.6442], ["O", 0.7992, 0.6579, 0.9529], ["O", 0.0579, 0.4125, 0.7024], ["Al", 0.8511, 0.9221, 0.7867], ["Ca", 0.9194, 0.5015, 0.2225], ["Ca", 0.6914, 0.6962, 0.1175], ["Ca", 0.1492, 0.5029, 0.5217], ["Ca", 0.6487, 0.8065, 0.5647], ["Ca", 0.5268, 0.1452, 0.0459], ["O", 0.2787, 0.7191, 0.9671], ["O", 0.5317, 0.6944, 0.9879]]}, "run_times": ["r²SCAN and HSE06 on the channel's crystal in our DFT code (4 atoms): 11 s on 16 vCPUs (Intel Xeon).", "melt and quench of the insulator on the channel with PET-MAD, 10 runs (303 atoms): 1,253 to 3,545 s each on 16 vCPUs (AMD EPYC).", "r²SCAN relaxation of the stack in our DFT code, 10 runs (393 atoms): 460 to 1,473 s each on 16 vCPUs (AMD EPYC, Intel Xeon).", "melt, quench and vibrations of the glass with PET-MAD, on its energy's gradient, 6 runs (105 atoms): 3,634 to 4,591 s each on 4 vCPUs (AMD EPYC).", "r²SCAN relaxation of the glass in our DFT code, 6 runs (105 atoms): 184 to 454 s each on 16 vCPUs (AMD EPYC, Intel Xeon).", "levels of the glass in our DFT code, once with HSE06 and twice with dielectric-dependent PBE0, 6 runs (105 atoms): 200 to 403 s each on 16 vCPUs (AMD EPYC, Intel Xeon)."]}